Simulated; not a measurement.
{"formula": "Bi12NiO20", "space_group": "C2", "property": "orbital make-up of the electronic states", "method": {"name": "r²SCAN+U (U = 2.4 eV on Ni), with Löwdin's projections of the states", "program": "our DFT code", "known_error": "In our tests on eleven compounds of Cr to Ni, VASP's U, which acts on other orbitals than our DFT code's, gave the d states 1 to 9 points more of the valence edge, in one made the lowest empty state another band's, and moved the d states' centre up by up to 0.4 eV and the anion's p down by up to 0.6 in the five where those were compared, while another choice of orbitals often changes a share by 10 to 60% of itself."}, "notes": ["Our DFT code projects the states on free atoms' orbitals, made orthogonal by Löwdin's method, and our own script averages over energy, so counts and shares are approximate.", "A shell's centre is the mean energy of the middle 80% of its filled states, over all its element's atoms, and its marks are the means around their 10% and 90% points. Its count includes its share of the bonds, so a formally empty shell has one too.", "What a shell has below the lowest energy that is counted, as in the 2s bands of N, O and F, is left out, so its count can be short.", "Energies are from the valence-band top, and states are counted down to −12 eV, or −17 for Bi 6s. A shell may have gaps between its marks, so its centre is a mean and needn't be a level. Weight in a distant band can pull a mark far out, and the centre too.", "The U lowers the filled states of the shell that it acts on and raises the empty ones, so these figures depend on its size.", "The shares of the highest filled and the lowest empty state are means over any states that are degenerate with them. Those within 0.3 eV can differ, since a flatter band nearby can outweigh that state.", "The rest of the states lies in shells that aren't named, such as most elements' outer s, or in no orbital, as between the atoms. Most metals' empty p shells aren't projected on, so their neighbours' counts and shares take in part of that weight.", "These states are calculated without spin–orbit coupling, which would split Bi 6p.", "The remaining notes are on the crystal's structure and ground state.", "The ground state's band edges weren't searched for again with spin–orbit coupling, so its gap with that may be too wide. The ground state's two gaps alone don't show whether spin–orbit coupling has inverted the bands.", "In our tests on oxides, the gap in r²SCAN with a U missed measured ones by 0.5 eV on average, and was about as often too wide as too narrow.", "r²SCAN+U can choose the wrong magnetic order, or give one to a crystal that really has none."], "caution": "The crystal's structure or ground state is in some doubt; see the notes after the results.", "structure": {"cell": {"a": 14.282, "b": 10.22, "c": 10.158, "beta": 134.62}, "sites": [["Bi", "4c", 0.0104, 0, 0.8365], ["Bi", "4c", 0.0189, 0.3633, 0.1971], ["Bi", "4c", 0.1706, 0.6741, 0.4876], ["Bi", "4c", 0.1824, 0.0138, 0.6674], ["Bi", "4c", 0.1819, 0.7061, 0.865], ["Bi", "4c", 0.1832, 0.368, 0.6988], ["Ni", "2a", 0, 0.6914, 0], ["O", "4c", 0.0114, 0.4369, 0.6442], ["O", "4c", 0.0141, 0.9421, 0.3821], ["O", "4c", 0.0966, 0.7984, 0.208], ["O", "4c", 0.1148, 0.5979, 0.0163], ["O", "4c", 0.1274, 0.1827, 0.8802], ["O", "4c", 0.1387, 0.2063, 0.3913], ["O", "4c", 0.1944, 0.8885, 0.9982], ["O", "4c", 0.1949, 0.4978, 0.3896], ["O", "4c", 0.2494, 0.3245, 0.2374], ["O", "4c", 0.2486, 0.5584, 0.7356]], "relaxed_in": "r²SCAN+U (U = 2.4 eV on Ni)", "starting_structure": "a calculated one from the Alexandria database"}, "values": {"filled_shells": {"Bi 6s": {"electrons_per_atom": 1.7, "centre_eV": -8.34, "lower_mark_eV": -10.2, "upper_mark_eV": -1.2}, "Bi 6p": {"electrons_per_atom": 1.4, "centre_eV": -3.55, "lower_mark_eV": -5.3, "upper_mark_eV": -1.4}, "Ni 3d": {"electrons_per_atom": 7.9, "centre_eV": -4.37, "lower_mark_eV": -6.3, "upper_mark_eV": -1.2}, "O 2p": {"electrons_per_atom": 5.0, "centre_eV": -2.55, "lower_mark_eV": -5.6, "upper_mark_eV": -0.8}}, "shares_within_0.3_eV_of_the_valence_band_top_percent": {"O 2p": 75, "Bi 6s": 11, "Ni 3d": 6, "Bi 6p": 5, "the rest": 2}, "shares_within_0.3_eV_of_the_conduction_band_bottom_percent": {"O 2p": 68, "Ni 3d": 18, "Bi 6s": 7, "Bi 6p": 5, "the rest": 2}, "shares_of_the_highest_filled_state_percent": {"O 2p": 78, "Bi 6s": 14, "Bi 6p": 6, "the rest": 2}, "shares_of_the_lowest_empty_state_percent": {"O 2p": 68, "Ni 3d": 14, "Bi 6s": 9, "Bi 6p": 7, "the rest": 2}, "other_spins_edge_below_the_valence_band_top_eV": 0.2, "other_spins_edge_above_the_conduction_band_bottom_eV": 2.66, "top_and_bottom_have_opposite_spins": false}, "ground_state": {"method": "r²SCAN+U", "program": "our DFT code", "energy_above_hull_meV_per_atom": 45, "magnetic_order": "ferromagnetic"}, "notes_on_the_results": {"notes": ["The remaining notes are on the crystal's structure and ground state.", "The crystal's relaxation began in space group I23 with 33 atoms in the primitive cell, and didn't keep that symmetry.", "The electrons with a U may settle in several states, and this is the lowest that a search found in this cell."]}, "run_times": {"this_property": ["Our DFT code, r²SCAN+U single point with density of states (66 atoms, 75 k-points, 196-point k-mesh for the density of states, spin-polarised): 72 min on 16 vCPUs (Intel Xeon)."]}}